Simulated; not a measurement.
{"formula": "Ge2SeS", "space_group": "Pmc2_1", "property": "Seebeck coefficient against doping and temperature", "of": {"carriers": "holes"}, "method": {"name": "Boltzmann equation at a constant relaxation time, on r²SCAN's bands with spin–orbit coupling and without rVV10", "program": "The DFT code and BoltzTraP2 26.3.1", "known_error": "In our only tests with gaps over 1 eV in r²SCAN, on three oxides and TiCoSb, whose gaps reach 2.2 eV, it fell short of all 14 measured coefficients, typically by a third. Our checks add no k-points between the lines that a note describes, so a value can occasionally be off by several times what they show, above all where many bands cross near an edge, as in a supercell."}, "notes": ["Each mass is that of one parabolic band with as many holes and the same conductivity or Seebeck coefficient.", "The values without an axis are for grains of all orientations side by side.", "While one sign of carrier conducts, the coefficient depends on how the relaxation time changes with energy, and not on its length. The second set of values has scattering in proportion to the density of states, which in doped crystals missed measurements by more, nearly always falling short, and sometimes had the wrong sign.", "Doping only moves the Fermi level in the static crystal's bands, which is crude at 10²¹ per cm³. Phonon drag and polarons are left out, and whether the crystal can be so doped or so heated isn't calculated.", "The remaining notes are on the crystal's structure and ground state.", "The gap in r²SCAN+rVV10 is typically 20 to 30% too narrow, by our tests."], "caution": "Some of these results are doubtful; see the notes after them.", "structure": {"cell": {"a": 3.703, "b": 4.499, "c": 10.748}, "sites": [["Ge", "2a", 0, 0.1086, 0], ["Ge", "2b", 0.5, 0.3558, 0.2485], ["Se", "2a", 0, 0.2617, 0.7685], ["S", "2b", 0.5, 0.2392, 0.4682]], "relaxed_in": "r²SCAN+rVV10", "starting_structure": "a calculated one from the Materials Project"}, "values": {"net_doping_per_cm3": [1e+18, 1e+19, 1e+20, 1e+21], "seebeck_coefficient_microvolt_per_K": {"300 K": [576, 379, 193, 65], "600 K": [677, 479, 285, 117], "900 K": [692, 533, 337, 154]}, "seebeck_coefficient_with_scattering_by_density_of_states_microvolt_per_K": {"300 K": [516, 320, 136, 45], "600 K": [612, 415, 224, 82], "900 K": [619, 474, 280, 114]}, "seebeck_coefficient_by_axis_microvolt_per_K": {"a": {"300 K": [601, 403, 214, 73], "600 K": [699, 500, 305, 126], "900 K": [732, 550, 353, 164]}, "b": {"300 K": [573, 375, 183, 54], "600 K": [661, 463, 268, 111], "900 K": [677, 520, 324, 148]}, "c": {"300 K": [562, 366, 184, 62], "600 K": [668, 470, 277, 112], "900 K": [665, 524, 329, 147]}}, "conductivity_over_relaxation_time_1e18_per_ohm_m_s": {"300 K": [0.028, 0.28, 2.8, 25], "600 K": [0.027, 0.27, 2.6, 25], "900 K": [0.026, 0.25, 2.5, 24]}, "conductivity_over_relaxation_time_by_axis_1e18_per_ohm_m_s": {"a": {"300 K": [0.023, 0.24, 2.5, 30], "600 K": [0.027, 0.28, 2.8, 30], "900 K": [0.029, 0.29, 2.9, 30]}, "b": {"300 K": [0.022, 0.22, 2.2, 16], "600 K": [0.019, 0.19, 1.9, 16], "900 K": [0.018, 0.17, 1.7, 15]}, "c": {"300 K": [0.037, 0.37, 3.6, 30], "600 K": [0.033, 0.33, 3.2, 29], "900 K": [0.032, 0.3, 3.0, 28]}}, "undoped_seebeck_coefficient_microvolt_per_K": {"600 K": -553, "900 K": -370}, "undoped_seebeck_coefficient_with_scattering_by_density_of_states_microvolt_per_K": {"600 K": -724, "900 K": -459}, "undoped_seebeck_coefficient_by_axis_microvolt_per_K": {"a": {"600 K": -14, "900 K": 19}, "b": {"600 K": -511, "900 K": -408}, "c": {"600 K": -748, "900 K": -509}}, "undoped_conductivity_over_relaxation_time_1e18_per_ohm_m_s": {"600 K": 7.5e-05, "900 K": 0.0083}, "undoped_conductivity_over_relaxation_time_by_axis_1e18_per_ohm_m_s": {"a": {"600 K": 4.4e-05, "900 K": 0.0054}, "b": {"600 K": 5e-05, "900 K": 0.0058}, "c": {"600 K": 0.00013, "900 K": 0.014}}, "undoped_carriers_of_each_sign_per_cm3": {"600 K": 790000000000000.0, "900 K": 9.5e+16}, "fermi_level_below_the_valence_band_top_eV": {"300 K": [-0.1, -0.04, 0.03, 0.17], "600 K": [-0.27, -0.15, -0.02, 0.16], "900 K": [-0.46, -0.28, -0.09, 0.14]}, "conductivity_mass_in_electron_masses": {"300 K": [1.0, 1.0, 1.0, 1.1], "600 K": [1.1, 1.1, 1.1, 1.1], "900 K": [1.1, 1.1, 1.1, 1.2]}, "seebeck_mass_in_electron_masses": {"300 K": [1.9, 1.9, 1.9, 2.2], "600 K": [2.1, 2.1, 2.1, 2.2], "900 K": [2.1, 2.1, 2.1, 2.1]}, "highest_power_factor_over_relaxation_time_1e10_W_per_m_K2_s": {"300 K": 12, "600 K": 35, "900 K": 57}, "doping_at_that_power_factor_per_cm3": {"300 K": 4e+20, "600 K": 7e+20, "900 K": 1e+21}, "seebeck_coefficient_at_that_power_factor_microvolt_per_K": {"300 K": 106, "600 K": 137, "900 K": 154}, "gap_of_these_bands_eV": 1.25}, "ground_state": {"method": "r²SCAN+rVV10", "program": "dft", "energy_above_hull_meV_per_atom": 31, "magnetic_order": "none"}, "notes_on_the_results": {"notes": ["The undoped crystal's own electrons and holes change the coefficient by 10 μV/K or more up to 10¹⁸ per cm³ at 900 K, and the second set's often at heavier doping and lower temperature too. Those values hang on the gap, and on giving electrons and holes the same relaxation time. r²SCAN usually makes a gap too narrow. HSE06 gives these bands a gap of 1.51 eV.", "The bands have a gap of 1.25 eV, against a gap of 1.26 eV without spin–orbit coupling.", "Within 0.3 eV of their top, the valence bands have maxima at Γ (one valley), at the zone-boundary point k = (0, 0.5, 0) (one valley, 0.01 eV lower), at a point near k = (0.04, 0.31, 0) (2 valleys, with one spin, 0.09 eV lower), at a point near k = (0, 0.31, 0) (2 valleys, with one spin, 0.10 eV lower) and further off at other points. Here k is in the reciprocal axes of the conventional cell. Valleys with a barrier of under 15 meV between them count as one. Where the coupling parts the spins, a valley that is named for a point may lie beside it. Where two bands cross, the interpolation can make the crossing look like a valley.", "The sums count the calculated bands' states within 1.2 eV of the band edges, with BoltzTraP2's limit on the Fermi function's argument (fd._FD_XMAX) set to 60. For the second set, our script finds the mean squared velocity at each energy in bins of 0.005 meV, on up to eight randomly shifted k-meshes.", "BoltzTraP2 interpolated the bands from 2,002 k-points that symmetry leaves distinct, and misses further points near the edges by about 2 meV. The crystal's lattice planes lie up to 10.7 Å apart, so each k-point near a band edge was put on a line of 12 across the zone, at right angles to those planes. As a check, the sums were repeated with lines of half as many, and with a Fourier series that is smoother from one line to the next, each time with other random shifts. That changes the given tables of Seebeck coefficients and conductivities by 3% or less, with a coefficient's size taken as at least 86 μV/K and at most 500.", "The undoped values hang on the gap, and the coefficient above all on the assumption that electrons and holes have the same relaxation time. At 600 and 900 K they hold only for a perfect crystal, since a real one's defects can outnumber so few carriers. At 300 K so few carriers cross the gap that they aren't given.", "The highest power factor is sought among the dopings of 10¹⁷ to 10²¹ per cm³ that give the coefficient the carriers' own sign, and leave the Fermi level within 0.5 eV of the gap. At 900 K it is still rising at one of those limits."]}, "run_times": {"this_property": ["r²SCAN single point, 2 runs (8 atoms): 10 s (60 k-points) and 10 s (210 k-points) on 4 vCPUs (Intel Xeon 6975P-C).", "r²SCAN single point with band energies, 4 runs (8 atoms, 60 k-points): from 6 s (bands at 10 k-points) to 17 s (bands at 84 k-points) on 4 vCPUs, summing to 38 s.", "r²SCAN+SOC single point with band energies, 8 runs (8 atoms, 60 k-points): from 66 s (bands at 48 k-points) to 7.3 min (bands at 228 k-points) on 4 vCPUs (Intel Xeon), summing to 29 min.", "r²SCAN+SOC single point with band energies, 2 runs (8 atoms, 60 k-points): 40 s (bands at 144 k-points) and 50 s (bands at 219 k-points) on 16 vCPUs (AMD EPYC).", "BoltzTraP2, band interpolation and Boltzmann transport, 3 runs (8 atoms, 18 bands): from 49 s to 86 s (both of those: 2,002 irreducible k-points) on 4 vCPUs (AMD EPYC), summing to 3.6 min.", "BoltzTraP2, band interpolation and search for valleys (8 atoms, 18 bands, 641 irreducible k-points): 24 s on 4 vCPUs (Intel Xeon).", "Together these used 2.6 vCPU-hours."]}}